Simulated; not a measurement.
{"formula": "C8H7IO3", "space_group": "P-1", "property": "orbital make-up of the electronic states", "method": {"name": "r²SCAN+rVV10, with Löwdin's projections of the states", "program": "our DFT code", "known_error": "In our tests on 61 crystals, our DFT code and VASP agreed within 0.05 eV on a centre and 1 point on a share nine times in ten, but another choice of orbitals often changes a share by 10 to 60% of itself, and typically moves a centre by 0.1 eV, or by 0.3 for an early metal's d and 0.7 for a metal's p."}, "notes": ["Our DFT code projects the states on free atoms' orbitals, made orthogonal by Löwdin's method, and our own script averages over energy, so counts and shares are approximate.", "A shell's centre is the mean energy of the middle 80% of its filled states, over all its element's atoms, and its marks are the means around their 10% and 90% points. Its count includes its share of the bonds, so a formally empty shell has one too.", "Energies are from the valence-band top, and states are counted down to −12 eV. A shell may have gaps between its marks, so its centre is a mean and needn't be a level. Weight in a distant band can pull a mark far out, and the centre too.", "The shares of the highest filled and the lowest empty state are means over any states that are degenerate with them. Those within 0.3 eV can differ, since a flatter band nearby can outweigh that state.", "The rest of the states lies in shells that aren't named, such as most elements' outer s, or in no orbital, as between the atoms.", "These states are calculated without spin–orbit coupling, which would split I 5p.", "The remaining notes are on the crystal's structure and ground state.", "In a crystal of molecules, the gap in r²SCAN+rVV10 was typically 35 to 45% narrower than by G₀W₀ in our tests."], "caution": "Some of these results are doubtful; see the notes after them.", "structure": {"cell": {"a": 4.832, "b": 10.264, "c": 17.695, "alpha": 76.36, "beta": 82.98, "gamma": 89.08}, "sites": [["C", "2i", -0.0047, 0.0713, 0.1954], ["C", "2i", 0.0593, 0.9674, 0.6635], ["C", "2i", 0.0805, 0.9577, 0.879], ["C", "2i", 0.1276, 0.9991, 0.7313], ["C", "2i", 0.1167, 0.4053, 0.9461], ["C", "2i", 0.1359, 0.1339, 0.3298], ["C", "2i", 0.1683, 0.5169, 0.8722], ["C", "2i", 0.1781, 0.0224, 0.0667], ["C", "2i", 0.1782, 0.5097, 0.7303], ["C", "2i", 0.1874, 0.1737, 0.1901], ["C", "2i", 0.2615, 0.2048, 0.2571], ["C", "2i", 0.2787, 0.4626, 0.8021], ["C", "2i", 0.2866, 0.4637, 0.6649], ["C", "2i", 0.4034, 0.6812, 0.2558], ["C", "2i", 0.4877, 0.3669, 0.8085], ["C", "2i", 0.4956, 0.3686, 0.6727], ["H", "2i", 0.0308, 0.4339, 0.138], ["H", "2i", 0.0139, 0.5833, 0.7247], ["H", "2i", 0.1034, 0.7524, 0.0087], ["H", "2i", 0.1573, 0.0212, 0.6067], ["H", "2i", 0.2004, 0.0519, 0.8645], ["H", "2i", 0.2088, 0.5018, 0.6091], ["H", "2i", 0.2793, 0.0784, 0.7267], ["H", "2i", 0.2407, 0.7555, 0.2501], ["H", "2i", 0.2653, 0.7801, 0.8946], ["H", "2i", 0.2786, 0.2299, 0.133], ["H", "2i", 0.4142, 0.2834, 0.2522], ["H", "2i", 0.4366, 0.5703, 0.9338], ["H", "2i", 0.4288, 0.6697, 0.1364], ["H", "2i", 0.4897, 0.9114, 0.0556], ["O", "2i", 0.0847, 0.6768, 0.0564], ["O", "2i", 0.2392, 0.854, 0.9212], ["O", "2i", 0.237, 0.0982, 0.002], ["O", "2i", 0.2535, 0.3963, 1.0006], ["O", "2i", 0.3228, 0.9179, 0.0952], ["O", "2i", 0.3571, 0.6117, 0.8858], ["I", "2i", 0.2477, 0.1866, 0.4299], ["I", "2i", 0.327, 0.7, 0.4253]], "relaxed_in": "r²SCAN+rVV10", "starting_structure": "a measured one from the Crystallography Open Database"}, "values": {"filled_shells": {"C 2p": {"electrons_per_atom": 2.7, "centre_eV": -4.88, "lower_mark_eV": -9.5, "upper_mark_eV": -1.0}, "H 1s": {"electrons_per_atom": 0.6, "centre_eV": -6.02, "lower_mark_eV": -10.1, "upper_mark_eV": -2.8}, "O 2p": {"electrons_per_atom": 4.6, "centre_eV": -4.47, "lower_mark_eV": -8.9, "upper_mark_eV": -1.6}, "I 5p": {"electrons_per_atom": 4.9, "centre_eV": -1.28, "lower_mark_eV": -4.0, "upper_mark_eV": -0.2}}, "shares_within_0.3_eV_of_the_valence_band_top_percent": {"I 5p": 55, "C 2p": 40, "O 2p": 3, "the rest": 1}, "shares_within_0.3_eV_of_the_conduction_band_bottom_percent": {"C 2p": 70, "I 5p": 8, "O 2p": 6, "H 1s": 3, "the rest": 13}, "shares_of_the_highest_filled_state_percent": {"I 5p": 57, "C 2p": 39, "O 2p": 3, "the rest": 1}, "shares_of_the_lowest_empty_state_percent": {"C 2p": 75, "O 2p": 9, "I 5p": 4, "H 1s": 2, "the rest": 10}}, "ground_state": {"method": "r²SCAN+rVV10", "program": "our DFT code", "energy_above_hull_meV_per_atom": 222, "magnetic_order": "none"}, "notes_on_the_results": {"notes": ["What a shell has below the lowest energy that is counted, as in the 2s bands of N, O and F, is left out, so its count can be short. That limit may run through a band here, so the marks and centres of H 1s may depend on it."]}, "run_times": {"this_property": ["Our DFT code, r²SCAN+rVV10 single point with density of states (76 atoms, 54 k-points, 288-point k-mesh for the density of states): 9.3 min on 16 vCPUs (Intel Xeon)."]}}